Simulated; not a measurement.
{"formula": "Cs2InNpBr6", "space_group": "Pmmn", "property": "electric field gradients and quadrupole couplings", "method": {"name": "r²SCAN+U (U = 1 eV on Np)", "program": "dft", "known_error": "In our tests on 74 crystals, none a known magnet or with a U, 83 quadrupole couplings lay typically 10% from the measured ones, but small ones can be far off, and in four salts with nearly degenerate d orbitals Fe's Mössbauer splittings were mostly 1.6 to 3 times too large."}, "notes": ["The gradients are for atoms at rest. Vzz is the tensor's principal value of largest size. A coupling is the size of eQVzz/h, for the isotope's tabulated quadrupole moment Q (Stone, IAEA, INDC(NDS)-0833, 2021). A site's number counts its element's sites in the structure's order.", "Spin–orbit coupling is left out, which can move the gradients at and beside In and Np. In our tests it moved some heavy elements' by next to nothing, and Bi's in Bi₂Se₃ by over half.", "The gradients are those of the magnetic state, whose order, uneven filling of the orbitals or slight distortion can give a site a gradient or an asymmetry that the structure's symmetry forbids. Where it makes a site's atoms differ, the largest is given. An NQR line leaves out the hyperfine field of that order, which would split it.", "The remaining notes are on the crystal's structure and ground state.", "The ground state's moments on neptunium are the spins alone, without the orbital moments that spin–orbit coupling brings. The real moments on neptunium, and their order, may be quite different, or they may vanish.", "r²SCAN+U can choose the wrong magnetic order, or give one to a crystal that really has none."], "caution": "Some of these results are doubtful; see the notes after them.", "structure": {"origin_choice": 2, "cell": {"a": 8.174, "b": 12.02, "c": 9.072}, "sites": [["Cs", "4e", 0.25, 0.0266, 0.2002], ["In", "2a", 0.25, 0.25, 0.7155], ["Np", "2b", 0.25, 0.75, 0.7839], ["Br", "4e", 0.25, 0.5091, 0.7947], ["Br", "4f", 0.009, 0.25, 0.4291], ["Br", "4f", 0.508, 0.25, 0.9798]], "relaxed_in": "r²SCAN+U (U = 1 eV on Np)", "starting_structure": "a calculated one from the Alexandria database"}, "values": {"sites": {"Cs": {"Vzz_1e21_V_per_m2": -2.3, "asymmetry": 0.84, "isotope": "133Cs", "quadrupole_coupling_size_MHz": 0.191, "highest_NQR_line_MHz": 0.038}, "In": {"Vzz_1e21_V_per_m2": 1.5, "asymmetry": 0.68, "isotope": "115In", "quadrupole_coupling_size_MHz": 28.0, "highest_NQR_line_MHz": 4.49}, "Np": {"Vzz_1e21_V_per_m2": null}, "Br1": {"Vzz_1e21_V_per_m2": 8.19, "asymmetry": 0.16, "Vzz_axis": "along its bonds to In and Np", "isotope": "79Br", "quadrupole_coupling_size_MHz": 61.1, "highest_NQR_line_MHz": 30.7}, "Br2": {"Vzz_1e21_V_per_m2": 8.12, "asymmetry": 0.0, "Vzz_axis": "towards a neighbouring Np", "isotope": "79Br", "quadrupole_coupling_size_MHz": 60.6, "highest_NQR_line_MHz": 30.3}, "Br3": {"Vzz_1e21_V_per_m2": 9.55, "asymmetry": 0.01, "Vzz_axis": "along its bonds to In and Np", "isotope": "79Br", "quadrupole_coupling_size_MHz": 71.3, "highest_NQR_line_MHz": 35.7}}}, "ground_state": {"method": "r²SCAN+U", "program": "dft", "energy_above_hull_meV_per_atom": 42, "magnetic_order": "ferromagnetic", "kind_of_order_is_decided_in_this_method": false}, "notes_on_the_results": {"notes": ["In 10²¹ V/m², Vzz comes out as −2.95 (asymmetry 0.03) at Np. That isn't given as a value, since the f shell may be partly filled, and this calculation can't be relied on for which of its orbitals are filled.", "By Löwdin's projections, Br1's p orbital along the axis of Vzz holds 1.72 electrons, and the two across it 1.84 each on average; Br2's p orbital along the axis of Vzz holds 1.72 electrons, and the two across it 1.85 each on average; Br3's p orbital along the axis of Vzz holds 1.72 electrons, and the two across it 1.85 each on average. These counts move charge from anions to cations, so they compare only between sites with like neighbours, and to about 0.03 electron. In our tests an imbalance of under 0.2 electron followed the gradient poorly.", "Where the asymmetry is near 1, Vzz's sign and axis say little.", "The remaining notes are on the crystal's structure and ground state.", "The magnetic order is undecided, since the lowest states are too close to rank with confidence. The spins lie 8.2 Å or more apart and hardly couple, so they would be paramagnetic at all but the lowest temperatures.", "The gap depends on the order: in r²SCAN+U and on the same k-points, another state, with opposed spins and no net moment, has a gap that is 0.13 eV wider.", "The electrons with a U may settle in several states, and this is the lowest that a search found in this cell."]}, "run_times": {"this_property": ["r²SCAN+U single point with electric field gradients (20 atoms, 48 k-points, spin-polarised): 99 s on 16 vCPUs (Intel Xeon).", "r²SCAN+U single point (20 atoms, 48 k-points, spin-polarised): 35 s on 16 vCPUs (AMD EPYC).", "Together these used 36 vCPU-minutes."]}}